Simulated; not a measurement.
{"formula": "SnAt2", "space_group": "P6_3mc", "property": "refractive index and optical absorption", "method": {"name": "r²SCAN with spin–orbit coupling, by independent particles, with the shift that would give HSE06's gap without the coupling, and without excitons, local fields or phonons", "program": "dft", "known_error": "In our tests it missed 15 measured gaps of compounds of Tl, Pb or Bi by 0.4 eV on average, mostly too low, and eight refractive indices were 4% too high."}, "notes": ["Each transition is smeared by 0.1 eV, which limits how well an onset is placed.", "Local fields would lower the index and the absorption most for light polarised perpendicular to its layers. In our tests on four layered semiconductors, that index less the one within the layers was 0.2 to 0.6 too high, so a large birefringence may be half the real one, and a small one many times too small or of the wrong sign.", "The remaining notes are on the crystal's structure and ground state.", "Nearly all the compounds of At from which the hull is built are copies of like elements' compounds, so a missing competing phase is likelier than usual.", "Spin–orbit coupling, left out unless a result names it, is strong in At. In our r²SCAN tests it raised four astatides' formation energies by 0.2 eV per At atom, lowered KAtF₄'s by as much, and narrowed the astatides' gaps by up to 0.9 eV.", "The ground state's two gaps alone don't show whether spin–orbit coupling has inverted the bands.", "The gap in r²SCAN+rVV10 is typically 20 to 30% too narrow, by our tests.", "With spin–orbit coupling a gap in r²SCAN+rVV10 is usually too narrow, unless the bands are inverted, so it needn't be nearer the real one than the gap without."], "caution": "Some of these results are doubtful; see the notes after them.", "values": {"refractive_index_at_long_wavelengths": 3.21, "electronic_permittivity": 10.3, "refractive_index_at_589_nm": 3.99, "refractive_index_at_589_nm_by_polarisation": {"across c": 4.15, "along c": 3.66}, "birefringence_at_long_wavelengths": 0.217, "birefringence_at_589_nm": 0.491, "abbe_number": null, "onset_of_direct_absorption_at_1_per_μm_eV": 1.11, "onset_above_band_gap_eV": 0.17, "onset_of_direct_absorption_at_10_per_μm_eV": 1.88, "direct_absorption_at_589_nm_per_μm": 19, "efficiency_of_an_ideal_solar_cell_0.5_μm_thick_by_direct_absorption_percent": 25.8}, "structure": {"cell": {"a": 4.531, "c": 14.456}, "sites": [["Sn", "2b", "1/3", "2/3", 0], ["At", "2a", 0, 0, 0.1349], ["At", "2b", "1/3", "2/3", 0.3652]], "relaxed_in": "r²SCAN+rVV10", "starting_structure": "a guess, made by putting other elements into another crystal's structure, with its cell estimated from like compounds, by learned potentials and a fit to DFT's volumes"}, "ground_state": {"method": "r²SCAN+rVV10", "program": "dft", "energy_above_hull_meV_per_atom": 0, "magnetic_order": "none"}, "notes_on_the_results": {"notes": ["Every transition is moved up by 0.22 eV, which without the coupling would make the least direct gap 1.51 eV, as in HSE06. The coupling narrows r²SCAN's least direct gap by 0.57 eV, to 0.72 eV, which the shift makes 0.94 eV. It narrows r²SCAN's band gap by 0.57 eV, and the same change turns the 1.51 eV in HSE06 into 0.94 eV.", "Some polarisation reaches 1 per μm at 1.08 eV, and at 1.23 eV all of them do, a spread of 0.15 eV. By axis, it is first reached at 1.08 eV across c and 1.23 eV along c.", "Up to 8 eV, the mean ε₂, smoothed by 0.1 eV, has peaks of 16 at 2.8 eV and 5.7 at 7.3 eV.", "Light of 589 nm lies above the direct gap, so the index there is the real part of a complex one, which we haven't tested and which can change fast with the wavelength. The mean index rises by 0.2600 from 656 to 486 nm, for an Abbe number of 11.5, which doesn't count, since the crystal absorbs at or near those wavelengths.", "Sunlight (AM1.5G) offers 51.5 mA/cm² above the band gap of 0.94 eV, of which a film 500 nm thick on a mirror, with no reflection at its front, absorbs 43.4. With only the radiative loss of a perfect absorber with that gap, a film's efficiency would be 25.8%.", "Without the coupling, by the same functional and shift, absorption would reach 1 per μm at 1.90 eV, which is 0.39 eV above its band gap of 1.51 eV; the spread between polarisations would be 0.59 eV; at 589 nm the absorption would be 1.6 per μm and the index 3.54; a film's efficiency would be 22.5%."]}, "run_times": {"this_property": ["r²SCAN single point, 2 runs (6 atoms): 11 s (50 k-points) and 21 s (192 k-points) on 4 vCPUs (Intel Xeon).", "r²SCAN single point with band energies, 2 runs (6 atoms, 50 k-points): 15 s (bands at 3 k-points) and 43 s (bands at 44 k-points) on 4 vCPUs (Intel Xeon).", "HSE06 single point (6 atoms, 72 k-points): 15 s on 16 vCPUs (AMD EPYC).", "r²SCAN+SOC single point with band energies (6 atoms, 50 k-points, with a search for the band edges over many further k-points): 42 s on 16 vCPUs (AMD EPYC).", "r²SCAN+SOC single point with independent-particle optics (6 atoms, 192 k-points, 12,288-point k-mesh for the optics, 86 empty bands): 47 min on 32 vCPUs (Intel Xeon).", "r²SCAN single point with independent-particle optics (6 atoms, 192 k-points, 12,288-point k-mesh for the optics, 43 empty bands): 9.4 min on 16 vCPUs (Intel Xeon).", "r²SCAN single point with independent-particle optics (6 atoms, 72 k-points, 43 empty bands, k·p interpolation between the k-points): 7.4 min on 4 vCPUs (Intel Xeon).", "Together these used 29 vCPU-hours."]}}